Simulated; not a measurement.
{"formula": "Li2Tl2PuS4", "space_group": "C2/m", "property": "magnetic ordering temperature, exchange couplings and magnons", "method": {"name": "r²SCAN fit to collinear orders' energies, with a classical Monte Carlo", "program": "The DFT code and UppASD 6.0.2", "known_error": "Our tests had too few crystals with such spins to give its error."}, "notes": ["The couplings are from the energies of collinear orders, with the relaxed crystal held. 14 runs were made, in cells of up to 36 atoms. The k-meshes have 24 to 64 points.", "The Curie–Weiss temperature is much rougher than an ordering temperature, and can have the wrong sign where couplings compete.", "With the same couplings, quantum spins S would have mean-field and Curie–Weiss temperatures (S + 1)/S times as large as these classical ones.", "The remaining notes are on the crystal's structure and ground state.", "A partly filled 5f shell has several states in r²SCAN, and a calculation can end in one that is up to 0.1 eV per atom above the lowest, with another gap and another ranking of the magnetic orders.", "r²SCAN puts the filled 5f levels of plutonium too high and the empty ones too low, so the real gap may be much wider than r²SCAN's.", "With spin–orbit coupling a gap in r²SCAN is usually too narrow, so it needn't be nearer the real one than the gap without.", "r²SCAN can choose the wrong magnetic order, or give one to a crystal that really has none."], "caution": "Some of these results are doubtful; see the notes after them.", "values": {"curie_temperature_K": null}, "structure": {"cell": {"a": 14.76, "b": 4.098, "c": 7.407, "beta": 110.7}, "sites": [["Li", "4i", 0.3177, 0, 0.0124], ["Tl", "4i", 0.1399, 0, 0.5599], ["Pu", "2a", 0, 0, 0], ["S", "4i", 0.1957, 0, 0.1703], ["S", "4i", 0.4842, 0, 0.227]], "relaxed_in": "r²SCAN", "starting_structure": "a calculated one from the Alexandria database"}, "ground_state": {"method": "r²SCAN", "program": "dft", "energy_above_hull_meV_per_atom": 27, "magnetic_order": "ferromagnetic"}, "notes_on_the_results": {"notes": ["The fit is too poor for any of the figures below to be given as a value. Such a misfit comes from couplings of more than two spins, from orbitals that are filled differently in different orders, or from longer couplings than could be fitted.", "They are fitted to E = −Σ J e·e over pairs of unit vectors, so a positive J favours parallel spins. There are 4 couplings, out to 8.2 Å, which take in those of longer bonds. Of the couplings, 2 are too small to tell from none, and taken as none. The fit misses the energies by 0.84 meV per spin, where those energies span 12 meV per spin. The spins are Pu 4.0 μB, by the orders' net moments. Spin–orbit coupling is left out, and the functional describes the f moments of Pu badly, so what follows may be far from the truth.", "The chief couplings in meV, each with the first atom's number of such neighbours: Pu–Pu +4.97 (2 at 4.10 Å), +0.51 (4 at 7.66 Å).", "All of one atom's couplings add up to: Pu +12.0 meV.", "In the model this order is stable against every small turn, so no spiral, canting or other order lies lower.", "In a classical Monte Carlo (UppASD) it orders at 16 K, against 46 K in mean field. In one direction its order has next to no stiffness, since its layers or chains are hardly coupled or since couplings cancel, and a lone layer or chain of such spins never quite orders. So the Monte Carlo's figure is only an estimate: the temperature at which the order spreads across the finite sample that was simulated, or across one of its layers. Whether and where the real crystal orders would depend on its anisotropy and on quantum fluctuations, which are left out. The Curie–Weiss temperature is +46 K for these classical spins.", "Magnons, by UppASD's linear spin-wave theory without anisotropy: their band is 11 meV wide, and some spins twist almost freely, at least in one direction, so no stiffness is given for the long waves.", "The remaining notes are on the crystal's structure and ground state.", "The ground state's moments on plutonium are the spins alone, without the orbital moments that spin–orbit coupling brings. The real moments on plutonium, and their order, may be quite different, or they may vanish."]}, "run_times": {"this_property": ["r²SCAN single point, 14 runs (spin-polarised): from 19 s (18 atoms, 48 k-points) to 13 min (36 atoms, 24 k-points) on 16 vCPUs, summing to 36 min.", "UppASD, classical Heisenberg Monte Carlo temperature scan with the model's ground state and spin waves (1 spin and 3 couplings per cell, supercells of some thousands of spins): 37 s on 16 vCPUs (AMD EPYC).", "Together these used 9.7 vCPU-hours."]}}